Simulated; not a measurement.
{"formula": "Ba2NF", "space_group": "I4_1/amd", "property": "spin–orbit splittings at the band edges", "method": {"name": "r²SCAN with spin–orbit coupling", "program": "dft", "known_error": "In our tests on 11 semiconductors with no atom heavier than tellurium, r²SCAN's split-off energies were typically 5% under the measured ones (in Carrier and Wei, arXiv:cond-mat/0403409), while its gaps are usually too narrow, and its spin splittings have had only one test against measurement (Sakano et al., arXiv:1205.3005)."}, "notes": ["The bands, and so the gap, were made self-consistent with spin–orbit coupling, with no atom moved.", "The crystal has an inversion, which with time reversal keeps every level twofold, so no band's spins are split.", "Coordinates of k are in the reciprocal axes of the conventional cell."], "structure": {"origin_choice": 2, "cell": {"a": 5.678, "c": 11.489}, "sites": [["Ba", "8e", 0, 0.25, 0.1055], ["N", "4a", 0, 0.75, 0.125], ["F", "4b", 0, 0.25, 0.375]], "relaxed_in": "r²SCAN", "starting_structure": "a calculated one from the Alexandria database"}, "values": {"r²SCAN_gap_without_the_coupling_eV": 0.54, "r²SCAN_gap_with_the_coupling_eV": 0.53, "valence_top_at": "near k = (0, 0, 0.5)", "conduction_bottom_at": "Γ", "valence_spin_splitting_meV": 0, "valence_spin_splitting_coefficient_α_eV_Å": 0, "conduction_spin_splitting_meV": 0, "conduction_spin_splitting_coefficient_α_eV_Å": 0}, "ground_state": {"method": "r²SCAN", "program": "dft", "energy_above_hull_meV_per_atom": 42, "magnetic_order": "none"}, "notes_on_the_results": {"notes": ["Without the coupling, neither edge is a threefold level that lies clear of the other bands, so no split-off energy is given.", "The remaining notes are on the crystal's structure and ground state.", "The crystal lies 42 meV per atom above another structure of this formula, one from the Materials Project in space group R-3m.", "At its size, the gap in r²SCAN is typically 20 to 40% too narrow, by our tests, and can be under half the real one."]}, "run_times": {"this_property": ["r²SCAN+SOC single point with band energies (8 atoms, 75 k-points, with a search for the band edges over many further k-points): 9 s on 16 vCPUs (AMD EPYC)."]}}